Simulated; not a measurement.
{"material": "amorphous Al₄₆B₃₀Si₂₄ oxynitride with 36% N", "family": "silicate glasses and oxynitrides", "design": {"base": "Al", "second": "Si", "second_percent": 24, "third": "B", "third_percent": 30, "fourth": null, "fourth_percent": 0, "nitrogen": 36}, "nominal_atomic_percent": {"Al": 19.39, "B": 12.64, "N": 20.83, "O": 37.03, "Si": 10.11}, "method": "One cell of this glass, which learned potentials quenched from the melt and DFT then relaxed. One cell's values scatter about the glass's. Springs kept the hot anions from pairing. So fast a quench leaves more disorder than a real glass has, and the composition may really crystallise or unmix. VASP then calculated the cells in r²SCAN+rVV10 at one k-point, without spin. A cell counts as relaxed if no force is over 0.15 eV/Å. A learned potential proposes how the ions follow a strain or a field, and directions in which it slides are pinned. That can leave one cell's modulus a fifth too high. The moduli are Voigt's averages, an upper bound. Neighbours are counted within 1.32 times the cation's usual distance to its three nearest anions, and their means are over the cations. The mean bond length averages each kind of bond's median. The formation energy is from the elements' crystals and molecules, whose runs had their own cutoff and k-meshes, with no correction. The electrons' responses are plain r²SCAN's. The spectrum is of independent electrons on a finer mesh, with the empty bands raised by HSE06's shift. Tauc's line is fitted where α is 30,000 to 200,000 per cm, and no gap is given where it ends well below the cells' lowest transitions. The index is at 633 nm, from ε∞ in a finite field, with that spectrum's dispersion.", "check_against_measurements": {"summary": "Against measurements on dense films and bulk glasses of oxides and oxynitrides, this method's mean error, and its root-mean-square error in a change, were: density 1% low and 5% (45 cases); Young's modulus 18% low and 21% (29 cases); index 1% high and 3% (34 cases); dielectric constant κ 3% low and 37% (76 cases); Tauc gap 13% low and 23% (31 cases, and 1 with no value). Over amorphous materials of all sorts, they were 1% high and 2% for 50 bond lengths, and 1% high and 13% for 53 coordination numbers. No formation energy or thermal conductivity was compared.", "properties": {"density": {"bar": "met", "least_change_taken_as_resolved": "12%"}, "Young's modulus": {"bar": "missed, with an error in a change of 21% (23% among films), against a bar of 11% and 64% for predicting no change", "least_change_taken_as_resolved": "26%"}, "refractive index": {"bar": "missed, with an error in a change of 4.1% among films, against a bar of 3.5% and 19% for predicting no change", "least_change_taken_as_resolved": "7%"}, "dielectric constant κ": {"bar": "missed, with an error in a change of 37% (45% among films), against a bar of 15% and 90% for predicting no change", "least_change_taken_as_resolved": "57%"}, "Tauc gap": {"bar": "missed, with an error in a change of 23%, against a bar of 9% and 39% for predicting no change", "least_change_taken_as_resolved": "26%"}, "mean bond length": {"bar": "missed, with an error in a change of 2.7% among films, against a bar of 2% and 22% for predicting no change", "least_change_taken_as_resolved": "4%"}, "mean coordination number": {"bar": "missed, with an error in a change of 13% (15% among films), against a bar of 10% and 69% for predicting no change", "least_change_taken_as_resolved": "17%"}}}, "caution": "Some of these results are doubtful; see the notes after them.", "atoms_in_the_cell": {"Al": 19, "B": 12, "N": 21, "O": 35, "Si": 10}, "density_g_per_cm3": 2.78, "youngs_modulus_gpa": 152.667, "mean_coordination": 3.854, "mean_bond_length_angstrom": 1.704, "formation_energy_ev_per_atom": -2.228, "bulk_modulus_gpa": 115.781, "shear_modulus_gpa": 59.625, "failures": [], "structure_from_the_learned_potential": {"cubic_cell_side_angstrom": 10.212, "positions_angstrom": {"Al": [[7.699, 2.948, 3.175], [5.416, 6.433, 10.165], [5.757, 8.228, 2.78], [8.358, 1.435, 5.856], [0.912, 4.17, 7.45], [1.131, 0.335, 0.819], [9.859, 1.306, 8.917], [0.413, 3.14, 4.46], [5.208, 3.832, 1.507], [7.805, 7.662, 0.145], [2.495, 7.394, 9.481], [5.919, 3.567, 6.039], [3.091, 2.836, 6.702], [8.135, 7.842, 4.887], [7.705, 10.21, 8.183], [3.347, 3.988, 3.945], [2.926, 8.606, 6.445], [5.072, 9.379, 0.095], [8.376, 10.122, 0.958]], "B": [[7.213, 0.229, 3.541], [3.271, 4.92, 8.861], [8.076, 4.961, 4.368], [2.263, 0.816, 8.37], [1.968, 2.416, 2.305], [5.78, 5.317, 3.595], [6.009, 1.173, 1.72], [0.161, 8.512, 5.438], [9.552, 6.498, 6.91], [10.093, 3.806, 1.783], [4.526, 6.12, 6.343], [0.046, 6.045, 0.383]], "N": [[4.507, 9.66, 6.39], [8.647, 3.687, 1.649], [4.9, 0.761, 0.98], [9.492, 7.704, 6.169], [0.662, 2.852, 2.608], [7.569, 2.95, 6.661], [6.754, 9.127, 4.202], [1.346, 9.248, 5.67], [2.047, 1.262, 7.054], [8.816, 6.141, 0.251], [6.722, 4.371, 4.195], [6.995, 0.193, 2.075], [9.458, 0.472, 7.288], [6.026, 7.931, 0.894], [0.643, 4.96, 1.233], [3.767, 5.98, 9.527], [3.561, 0.907, 8.952], [7.681, 1.382, 4.148], [1.389, 9.246, 2.054], [2.64, 4.017, 8.122], [5.588, 5.396, 6.766]], "O": [[9.612, 8.869, 4.163], [4.896, 2.14, 7.097], [2.733, 6.788, 1.993], [5.816, 6.631, 3.543], [4.156, 3.275, 0.291], [2.596, 8.323, 8.082], [0.394, 6.911, 2.991], [0.893, 6.977, 10.073], [3.053, 2.501, 3.094], [9.875, 3.108, 8.339], [0.421, 5.803, 7.3], [4.651, 4.682, 2.942], [9.042, 3.951, 4.354], [2.253, 1.708, 1.037], [4.106, 8.84, 2.929], [1.462, 3.553, 5.852], [5.844, 10.024, 8.715], [6.294, 5.096, 0.876], [7.052, 0.143, 6.523], [3.375, 8.634, 0.372], [7.987, 1.595, 9.027], [9.723, 0.931, 0.571], [8.302, 5.874, 7.177], [8.146, 9.23, 9.604], [7.532, 4.105, 9.243], [3.633, 6.915, 5.956], [10.187, 1.539, 5.163], [1.957, 4.977, 3.721], [1.231, 0.458, 9.229], [6.701, 7.79, 6.331], [6.2, 2.515, 2.091], [6.587, 6.896, 8.875], [4.138, 3.648, 5.436], [8.312, 6.249, 4.271], [8.964, 8.595, 1.669]], "Si": [[7.933, 4.718, 0.499], [8.144, 3.057, 8.198], [0.688, 0.528, 6.29], [0.022, 8.431, 2.678], [3.772, 1.723, 0.224], [2.905, 8.418, 1.978], [1.488, 5.844, 2.462], [6.044, 9.276, 5.8], [4.752, 0.608, 7.692], [6.821, 6.45, 7.331]]}}, "structure_relaxed_by_dft": {"cubic_cell_side_angstrom": 10.201, "positions_angstrom": {"Al": [[7.689, 2.945, 3.174], [5.4, 6.43, 10.17], [5.739, 8.2, 2.789], [8.359, 1.434, 5.85], [0.917, 4.169, 7.448], [1.138, 0.33, 0.796], [9.852, 1.299, 8.902], [0.413, 3.141, 4.449], [5.197, 3.841, 1.504], [7.797, 7.655, 0.155], [2.484, 7.401, 9.471], [5.915, 3.558, 6.048], [3.086, 2.84, 6.693], [8.13, 7.831, 4.881], [7.703, 10.193, 8.167], [3.339, 3.979, 3.943], [2.927, 8.579, 6.426], [5.078, 9.376, 0.102], [8.37, 10.116, 0.942]], "B": [[7.215, 0.234, 3.527], [3.263, 4.895, 8.885], [8.068, 4.96, 4.364], [2.271, 0.811, 8.344], [1.968, 2.401, 2.309], [5.765, 5.309, 3.604], [6.009, 1.192, 1.711], [0.165, 8.494, 5.434], [9.539, 6.495, 6.912], [10.085, 3.796, 1.78], [4.507, 6.086, 6.34], [0.042, 6.048, 0.388]], "N": [[4.505, 9.637, 6.374], [8.635, 3.68, 1.655], [4.904, 0.777, 0.971], [9.488, 7.699, 6.169], [0.664, 2.837, 2.596], [7.57, 2.954, 6.652], [6.752, 9.113, 4.184], [1.349, 9.232, 5.648], [2.062, 1.255, 7.026], [8.802, 6.136, 0.257], [6.712, 4.366, 4.198], [7.002, 0.218, 2.059], [9.454, 0.475, 7.265], [6.018, 7.924, 0.911], [0.646, 4.956, 1.231], [3.751, 5.978, 9.527], [3.567, 0.913, 8.93], [7.661, 1.384, 4.153], [1.383, 9.248, 2.06], [2.637, 3.998, 8.129], [5.578, 5.38, 6.782]], "O": [[9.587, 8.863, 4.159], [4.9, 2.128, 7.065], [2.737, 6.79, 2.008], [5.784, 6.626, 3.577], [4.151, 3.288, 0.281], [2.611, 8.325, 8.07], [0.401, 6.912, 2.996], [0.889, 6.992, 10.074], [3.044, 2.477, 3.117], [9.87, 3.103, 8.34], [0.419, 5.797, 7.301], [4.634, 4.677, 2.941], [9.039, 3.951, 4.347], [2.261, 1.7, 1.029], [4.104, 8.846, 2.932], [1.457, 3.543, 5.849], [5.843, 10.004, 8.702], [6.289, 5.098, 0.885], [7.053, 0.132, 6.509], [3.367, 8.644, 0.373], [7.978, 1.586, 9.01], [9.719, 0.93, 0.554], [8.285, 5.878, 7.177], [8.142, 9.211, 9.583], [7.517, 4.095, 9.241], [3.629, 6.894, 5.934], [10.18, 1.534, 5.141], [1.945, 4.962, 3.719], [1.234, 0.45, 9.202], [6.695, 7.775, 6.313], [6.182, 2.532, 2.105], [6.564, 6.9, 8.873], [4.132, 3.675, 5.44], [8.303, 6.251, 4.241], [8.947, 8.582, 1.662]], "Si": [[7.924, 4.71, 0.505], [8.134, 3.055, 8.191], [0.698, 0.527, 6.27], [0.016, 8.428, 2.677], [3.772, 1.729, 0.211], [2.897, 8.421, 1.982], [1.487, 5.838, 2.458], [6.041, 9.263, 5.781], [4.749, 0.597, 7.671], [6.801, 6.443, 7.332]]}}, "notes_on_the_results": {"known_limit": "Over the 6 cells of amorphous Al₄₆B₃₀Si₂₄ oxynitride with 36% N, 8 of the 76 B atoms have only two neighbours. The learned potential's fast quench often leaves such atoms, so boron's coordination here, and the properties that depend on it, needn't be a real glass's."}, "run_times": ["melt and quench on the learned potential PET-MAD-S 1.6 (with VASP's single points, to correct its pressure), 6 runs (97 to 102 atoms): 7,514 to 8,018 s each on 4 vCPUs (AMD EPYC).", "r²SCAN+rVV10 relaxation in VASP, 6 runs (97 to 102 atoms): 140 to 540 s each on 16 vCPUs (AMD EPYC).", "r²SCAN response to a field in VASP, 4 runs (100 to 102 atoms): 583 to 1,070 s each on 16 vCPUs (AMD EPYC, Intel Xeon).", "r²SCAN+rVV10 force constants in VASP, 4 runs (100 to 102 atoms): 347 to 614 s each on 16 vCPUs (AMD EPYC, Intel Xeon).", "r²SCAN+rVV10 elastic constants in VASP, 6 runs (97 to 102 atoms): 541 to 1,035 s each on 16 vCPUs (AMD EPYC, Intel Xeon).", "HSE06 levels in VASP, 4 runs (100 to 102 atoms): 114 to 140 s each on 16 vCPUs (AMD EPYC).", "r²SCAN optical spectrum in VASP, 4 runs (100 to 102 atoms): 359 to 629 s each on 16 vCPUs (AMD EPYC)."]}